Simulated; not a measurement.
{"formula": "RbBaCrS4", "space_group": "P2_1/m", "property": "electric field gradients and quadrupole couplings", "method": {"name": "r²SCAN+rVV10", "program": "dft", "known_error": "In our tests on 74 crystals, none a known magnet or with a U, 83 quadrupole couplings lay typically 10% from the measured ones, but small ones can be far off, and in four salts with nearly degenerate d orbitals Fe's Mössbauer splittings were mostly 1.6 to 3 times too large."}, "notes": ["The gradients are for atoms at rest. Vzz is the tensor's principal value of largest size. A coupling is the size of eQVzz/h, for the isotope's tabulated quadrupole moment Q (Stone, IAEA, INDC(NDS)-0833, 2021). A site's number counts its element's sites in the structure's order.", "The gradients are those of the magnetic state, whose order, uneven filling of the orbitals or slight distortion can give a site a gradient or an asymmetry that the structure's symmetry forbids. Where it makes a site's atoms differ, the largest is given. An NQR line leaves out the hyperfine field of that order, which would split it.", "The remaining notes are on the crystal's structure and ground state.", "Without a U, r²SCAN+rVV10 can turn an insulating sulfide or selenide with moments into a metal, as r²SCAN did GaV₄S₈ in our tests, though most such metals had no gap in HSE06 either.", "r²SCAN+rVV10 can give a metal moments that are too large, or that the real one lacks, and can choose the wrong order."], "caution": "Some of these results are doubtful; see the notes after them.", "values": {"sites": {"Rb": {"Vzz_1e21_V_per_m2": -2.58, "asymmetry": 0.45, "Vzz_axis": "along b (towards a neighbouring S)", "isotope": "87Rb", "quadrupole_coupling_size_MHz": 8.31, "highest_NQR_line_MHz": 4.29}, "Ba": {"Vzz_1e21_V_per_m2": -4.92, "asymmetry": 0.84, "isotope": "137Ba", "quadrupole_coupling_size_MHz": 28.1, "highest_NQR_line_MHz": 15.6}, "Cr": {"Vzz_1e21_V_per_m2": 4.28, "asymmetry": 0.0, "isotope": "53Cr", "quadrupole_coupling_size_MHz": 15.5, "highest_NQR_line_MHz": 7.77}, "S1": {"Vzz_1e21_V_per_m2": 4.4, "asymmetry": 0.58, "isotope": "33S", "quadrupole_coupling_size_MHz": 7.38, "highest_NQR_line_MHz": 3.89}, "S2": {"Vzz_1e21_V_per_m2": -4.58, "asymmetry": 0.39, "isotope": "33S", "quadrupole_coupling_size_MHz": 7.68, "highest_NQR_line_MHz": 3.94}, "S3": {"Vzz_1e21_V_per_m2": 2.85, "asymmetry": 0.95, "isotope": "33S", "quadrupole_coupling_size_MHz": 4.79, "highest_NQR_line_MHz": 2.73}}}, "structure": {"cell": {"a": 6.495, "b": 6.656, "c": 9.414, "beta": 110.13}, "sites": [["Rb", "2e", 0.1532, 0.25, 0.4036], ["Ba", "2e", 0.28, 0.25, 0.9731], ["Cr", "2e", 0.6623, 0.25, 0.7786], ["S", "2e", 0.8238, 0.25, 0.0217], ["S", "2e", 0.8892, 0.25, 0.6649], ["S", "4f", 0.4564, 0.5031, 0.7255]], "relaxed_in": "r²SCAN+rVV10", "starting_structure": "a calculated one from the Alexandria database"}, "ground_state": {"method": "r²SCAN+rVV10", "program": "dft", "energy_above_hull_meV_per_atom": 75, "magnetic_order": "ferromagnetic"}, "notes_on_the_results": {"notes": ["At Ba, Cr, S1, S2 and S3, a coarser mesh of k-points may change the gradient by up to a quarter, or by 0.04 × 10²¹ V/m² where it is small.", "Where the asymmetry is near 1, Vzz's sign and axis say little."]}, "run_times": {"this_property": ["r²SCAN+rVV10 single point with electric field gradients, 2 runs (14 atoms, spin-polarised): 57 s (480 k-points) and 98 s (240 k-points) on 16 vCPUs."]}}